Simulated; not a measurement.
{"formula": "RhH", "space_group": "Fm-3m", "property": "magnetic moments under pressure", "method": {"name": "r²SCAN, from cells of slightly less and more volume with the shape and atoms relaxed, at 0 K", "program": "dft", "known_error": "In our tests of r²SCAN on three strongly magnetic metals, the net moment's fall with pressure was within 12% of the measured one in two of them, but three times too small in YFe₂, and in 29 crystals whose d ln m/d ln V was 1 or more, another meta-GGA found no magnetic order in half, and typically differed by a factor of two in the rest."}, "notes": ["The remaining notes are on the crystal's structure and ground state.", "r²SCAN can give a metal moments that are too large, or that the real one lacks, and can choose the wrong order."], "caution": "The crystal's structure or ground state is in some doubt; see the notes after the results.", "values": {"log_moment_slope_with_log_volume": 0.92, "hydrostatic_bulk_modulus_GPa": 242}, "structure": {"cell": {"a": 4.02}, "sites": [["Rh", "4a", 0, 0, 0], ["H", "4b", 0.5, 0.5, 0.5]], "relaxed_in": "r²SCAN", "starting_structure": "a calculated one from the Materials Project"}, "ground_state": {"method": "r²SCAN", "program": "dft", "energy_above_hull_meV_per_atom": 73, "magnetic_order": "ferromagnetic"}, "notes_on_the_results": {"notes": ["With 2% less and more volume (steps of 0.02 in ln V), and the shape and atoms relaxed, in the same magnetic order, the pressure changes by +5.07 and −4.59 GPa, which is a bulk modulus of 242 GPa.", "The integral of the spin density's size, which is 0.39 μB per atom, changes by −1.76% when squeezed and by +1.93% when stretched, so d ln m/d ln V is 0.92. The net moment changes by −0.011 and +0.012 μB per formula unit.", "The remaining notes are on the crystal's structure and ground state.", "The ground state leaves out spin–orbit coupling, which is strong on Rh, and can change or remove the moments, and with them the order and any gap."]}, "run_times": {"this_property": ["r²SCAN relaxation in a fixed cell, 3 runs (2 atoms, 23×23×23 k-mesh, spin-polarised, 1 step): 10 to 13 s each on 4 vCPUs (AMD EPYC), summing to 35 s."]}}